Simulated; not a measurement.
{"conductor": "Rh (fcc)", "boundary": "Σ7 (321)[-111] symmetric tilt boundary", "disorientation_deg": 38.2, "guest": "Mo", "series": ["The resistance that guests add to the Σ7 (321)[-111] symmetric tilt boundary of Rh (fcc)", "The resistance that Mo adds to conductors' grain boundaries"], "method": "Landauer transmission at zero bias between two semi-infinite perfect crystals, from plane-wave PAW DFT in our DFT code, in r²SCAN, PBEsol and LAK (the meta-GGA of Lebeda, Aschebrock and Kümmel), all on one structure. The junction's potential comes from a slab of 96 atoms, with about 15 Å or more of each crystal, k-points that span 38 Å or more, a Gaussian smearing of 0.1 eV and no search for lower electronic states. Each crystal's potential comes from a bulk run of its own. The plane waves fade out smoothly around 450 eV in r²SCAN, 360 eV in PBEsol and 570 eV in LAK. The conductance per area, G, is averaged over the electrons' energies at 300 K, with the atoms at rest, and is summed over 453 inequivalent k-points in r²SCAN, which the program refined. With G₁ and G₂ the perfect crystals' ballistic conductances, the specific resistance is 1/G − (1/G₁ + 1/G₂)/2, a formula that takes the arriving electrons' directions to be randomised. 1 fΩ m² is 10⁻¹⁵ Ω m². Those sizes and methods are of the cell with 3.7 guests per nm². The clean boundary has the same cutoffs, in its own repeat.", "structure_found_by": "The clean boundary is flat, ordered and at 0 K. 1,778 trials on interatomic potentials, ranked by the learned potential PET-MAD, proposed its forms. r²SCAN relaxed the best in a periodic bicrystal, whose boundaries are about 12 Å apart, and this is the lowest that ended soundly, or the simplest that ties with it. It was then set between two perfect crystals at r²SCAN's lattice, which were held at the offset of that bicrystal's grains, and r²SCAN relaxed the 19 Å between them again, in a slab with about 7 Å or more of each. At 1.23 guests per nm², a learned potential proposed the guest's sites, r²SCAN relaxed 6 of them, and the lowest sound one was taken. Each denser cell starts from that site in a smaller repeat, with no new search, so it needn't be the lowest form at its coverage, and whether it would form wasn't calculated. Every cell was relaxed as a bicrystal with guests at one of its two boundaries, whose grains could part and slide, and then between perfect crystals as the clean one was. The guests are an ordered array, and not a random one. The dilute guest had no moment over 0.1 μB, so no cell has spin.", "tests": "On 15 ordered grain boundaries in 11 conductors, 25 Å of each crystal in the slab changed the resistance by at most 0.5%. Relaxing a region about 10 Å thicker around each of those boundaries changed its resistance by at most 2%. As a second code, SIESTA with TBtrans repeated 200 of our smaller ordered boundaries in PBEsol, on the same structures and by the same formula. Of those, 95 had a guest, and 183 were drawn at random. It gave no result on 2 more. Our DFT code's whole resistance differed from SIESTA's by a median 1.3%, and by at most 20%. In seven null tests, in which the guest was the host's own atom in a shaken supercell, the resistance came within 1.5% of the clean boundary's, and our margin for a real change is twice that. Without the refined run, what the guests add in the main method moved by a median 0.2% of the clean boundary's resistance, and by at most 3%, in 51 cells of 19 cases. A null test at copper's coherent twin was then 3.6% off, so without that run the margin is 7% at a boundary that reflects under a tenth.", "lab_check": "We found no usable measurement of what a known amount of an impurity adds to a boundary's resistance. On elemental metals' clean boundaries this method missed its lab check, as in earlier studies, since real polycrystals resisted up to several times as much.", "the_dilute_site": {"about": "In r²SCAN, PBEsol and RPBE, on r²SCAN's structures, scaled to each method's lattice, at a fixed length and at 0 K. A negative energy favours the boundary over the guest's lowest site in the bulk. In 20 tests, twice the area moved such an energy by about 0.04 eV on average (3 to 6% of the mean size), and by 0.2 eV at most. The lab check above isn't of these energies.", "sort": "in place of Rh", "distance_from_the_boundary's_plane_A": 2.9, "segregation_energy_eV": {"r²SCAN": -0.02, "PBEsol": -0.02, "RPBE": -0.02}}, "by_coverage": [{"guests_per_nm2": 1.23, "guests'_spacing_along_their_rows_and_between_those_A": [8.5, 9.6], "doubts": ["Some of these results are doubtful; see the notes after them."], "results": {"r²SCAN": {"specific_resistance_fOhm_m2": 0.549, "conductance_per_fOhm_m2": 1.018, "perfect_crystal's_ballistic_conductance_per_fOhm_m2": 2.31, "percent_of_channels_reflected": 55.9, "program's_estimate_of_the_k_sum's_error_in_the_conductance_percent": 0.9}, "PBEsol": {"specific_resistance_fOhm_m2": 0.554, "conductance_per_fOhm_m2": 1.011, "perfect_crystal's_ballistic_conductance_per_fOhm_m2": 2.3, "percent_of_channels_reflected": 56.0, "program's_estimate_of_the_k_sum's_error_in_the_conductance_percent": 0.9}, "LAK": {"specific_resistance_fOhm_m2": 0.538, "conductance_per_fOhm_m2": 1.034, "perfect_crystal's_ballistic_conductance_per_fOhm_m2": 2.33, "percent_of_channels_reflected": 55.6, "program's_estimate_of_the_k_sum's_error_in_the_conductance_percent": 0.8}}, "clean_boundary's_specific_resistance_fOhm_m2": {"r²SCAN": 0.503, "PBEsol": 0.507, "LAK": 0.495}, "added_resistance_fOhm_m2": {"r²SCAN": 0.046, "PBEsol": 0.047, "LAK": 0.043}, "added_as_percent_of_the_clean": {"r²SCAN": 9, "PBEsol": 9, "LAK": 9}, "agreement": "All 3 methods with a value have it raise the resistance, by 9%.", "in_r²SCAN": {"guest's_neighbours_within_1.25_times_its_shortest_bonds_A": {"Rh": [2.58, 2.6, 2.64, 2.65, 2.67, 2.67, 2.67, 2.68, 2.68, 2.7, 2.7, 2.71]}, "widening_over_the_clean_boundary_A": 0.01, "grains'_slide_from_the_start_A": 0.01, "largest_change_in_a_distance_under_3.5_A_from_the_start_A": 0.01, "guest's_Bader_charge_e": 1.08}, "notes_on_the_results": {"doubts": ["In r²SCAN and PBEsol and LAK this cell or the clean one lacks the second, refined self-consistent run, so their difference is less sure."]}}, {"guests_per_nm2": 3.7, "guests'_spacing_along_their_rows_and_between_those_A": [4.7, 5.8], "doubts": ["Some of these results are doubtful; see the notes after them."], "results": {"r²SCAN": {"specific_resistance_fOhm_m2": 0.658, "conductance_per_fOhm_m2": 0.9168, "perfect_crystal's_ballistic_conductance_per_fOhm_m2": 2.31, "percent_of_channels_reflected": 60.4, "program's_estimate_of_the_k_sum's_error_in_the_conductance_percent": 0.8}, "PBEsol": {"specific_resistance_fOhm_m2": 0.664, "conductance_per_fOhm_m2": 0.9095, "perfect_crystal's_ballistic_conductance_per_fOhm_m2": 2.29, "percent_of_channels_reflected": 60.4, "program's_estimate_of_the_k_sum's_error_in_the_conductance_percent": 0.8}, "LAK": {"specific_resistance_fOhm_m2": 0.648, "conductance_per_fOhm_m2": 0.9278, "perfect_crystal's_ballistic_conductance_per_fOhm_m2": 2.33, "percent_of_channels_reflected": 60.1, "program's_estimate_of_the_k_sum's_error_in_the_conductance_percent": 0.8}}, "clean_boundary's_specific_resistance_fOhm_m2": {"r²SCAN": 0.503, "PBEsol": 0.507, "LAK": 0.495}, "added_resistance_fOhm_m2": {"r²SCAN": 0.155, "PBEsol": 0.157, "LAK": 0.153}, "added_as_percent_of_the_clean": {"r²SCAN": 31, "PBEsol": 31, "LAK": 31}, "agreement": "All 3 methods with a value have it raise the resistance, by 31%.", "in_r²SCAN": {"guest's_neighbours_within_1.25_times_its_shortest_bonds_A": {"Rh": [2.59, 2.6, 2.66, 2.66, 2.67, 2.68, 2.69, 2.69, 2.7, 2.7, 2.7, 2.7]}, "widening_over_the_clean_boundary_A": 0.03, "grains'_slide_from_the_start_A": 0.08, "largest_change_in_a_distance_under_3.5_A_from_the_start_A": 0.05, "guest's_Bader_charge_e": 1.05}, "notes_on_the_results": {"doubts": ["In r²SCAN and PBEsol and LAK this cell or the clean one lacks the second, refined self-consistent run, so their difference is less sure."]}}], "the_boundary": {"about": "In r²SCAN, for the clean boundary in the periodic bicrystal. A bond joins atoms within 3.24 Å. An atom is disturbed if its neighbours lie, as a root mean square, over a tenth of the shortest bond from their places in either grain.", "lattice_constants_A": [3.801, 3.801, 3.801], "energy_J_m2": 1.349, "excess_volume_A3_per_A2": 0.25, "repeat's_area_A2": 27.0, "the_boundary's_plane_is": "a glide plane", "disturbed_atoms_per_nm2": 37.0, "net_bonds_missing_per_nm2": 22.2, "shortest_distances_A": {"bicrystal": {"Rh–Rh": 2.48}, "bulk": {"Rh–Rh": 2.69}}}, "structure_at_3.7_guests_per_nm2": {"guest's_place_among_the_atoms_between_counted_from_0": 12, "repeat_in_the_plane_A": [[4.3886, 4.1051, 0.0], [-2.1943, 4.1051, 0.0]], "lower_crystal": {"fills_the_heights_below_A": 3.177, "vectors_A": [[-2.1943, 4.1051, 0.0], [-4.3886, -4.1051, 0.0], [0.0, -2.639, 0.5079]], "atoms_A": [["Rh", 0.551, 3.371, 5.97]]}, "atoms_between_A": [["Rh", 0.558, 4.258, 3.428], ["Rh", 0.544, 1.612, 3.945], ["Rh", -1.642, 3.088, 4.432], ["Rh", 2.746, 4.544, 4.967], ["Rh", 0.546, 5.998, 5.459], ["Rh", 0.552, 3.376, 5.967], ["Rh", 0.541, 0.738, 6.476], ["Rh", 2.75, 6.308, 7.006], ["Rh", 2.758, 3.686, 7.5], ["Rh", 0.559, 5.128, 8.019], ["Rh", 0.554, 2.49, 8.515], ["Rh", -1.639, 3.951, 9.052], ["Mo", 2.764, 5.448, 9.549], ["Rh", 2.738, 2.789, 9.993], ["Rh", 0.565, 4.257, 10.568], ["Rh", 0.553, 1.678, 11.04], ["Rh", 2.555, 6.971, 11.649], ["Rh", 2.803, 4.504, 11.964], ["Rh", -0.543, 4.521, 12.979], ["Rh", 1.445, 2.899, 13.302], ["Rh", 1.583, 5.761, 13.844], ["Rh", 3.813, 4.237, 14.39], ["Rh", -0.631, 2.75, 14.892], ["Rh", -0.611, 5.425, 15.404], ["Rh", 1.59, 3.95, 15.877], ["Rh", 1.572, 6.576, 16.4], ["Rh", 3.767, 5.119, 16.917], ["Rh", -0.621, 3.655, 17.422], ["Rh", 1.572, 2.193, 17.932], ["Rh", 1.576, 4.83, 18.427], ["Rh", 1.569, 7.467, 18.95], ["Rh", -0.624, 1.895, 19.45], ["Rh", -0.623, 4.531, 19.947], ["Rh", 1.572, 3.067, 20.467], ["Rh", 1.568, 5.702, 20.966], ["Rh", 3.768, 4.24, 21.485]], "upper_crystal": {"fills_the_heights_above_A": 21.733, "vectors_A": [[2.1943, -4.1051, 0.0], [4.3886, 4.1051, 0.0], [0.0, 2.639, 0.5079]], "atoms_A": [["Rh", 1.575, 7.46, 18.94]]}}, "notes_on_the_results": {"doubts": ["In r²SCAN the guest hardly binds to this boundary, if at all, so it wouldn't gather there. Its site lies 2.9 Å from the plane, inside a grain."]}, "run_times": ["r²SCAN relaxation between two leads, in our DFT code (64 atoms): 12 s on one H200.", "r²SCAN relaxation of a bicrystal and its third vector, in our DFT code, 2 runs (144 atoms): 106 to 113 s each on 32 vCPUs (AMD EPYC, Intel Xeon).", "r²SCAN relaxation between two leads, in our DFT code, 2 runs (64 to 192 atoms): 61 to 481 s each on 32 vCPUs (AMD EPYC).", "r²SCAN transmission in our DFT code, in which at least one calculation stopped for want of memory (288 atoms): 2,073 s on 32 vCPUs (Intel Xeon).", "r²SCAN transmission in our DFT code, 2 runs (96 to 288 atoms): 62 to 365 s each on one H100.", "PBEsol transmission in our DFT code, 3 runs (96 to 288 atoms): 1,004 to 7,947 s each on 32 vCPUs (Intel Xeon).", "LAK transmission in our DFT code, in which at least one calculation stopped for want of memory: 974 s on 32 vCPUs (Intel Xeon).", "LAK transmission in our DFT code (288 atoms): 477 s on one H100.", "LAK transmission in our DFT code, 2 runs (96 atoms): 832 to 1,390 s each on 32 vCPUs (Intel Xeon).", "r²SCAN relaxation of a bicrystal and its third vector, in our DFT code, 2 runs (48 atoms): 108 to 132 s each on 16 vCPUs (AMD EPYC, Intel Xeon).", "r²SCAN transmission in our DFT code (96 atoms): 604 s on 32 vCPUs (AMD EPYC)."]}